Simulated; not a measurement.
{"formula": "KHgInF6", "space_group": "P-31c", "property": "effective masses", "method": {"name": "r²SCAN without spin–orbit coupling or phonons, as the bare bands' conductivity masses, averaged over each edge's carriers at 300 K", "program": "The DFT code and BoltzTraP2 26.3.1", "known_error": "We have no test on bands as narrow as its holes', whose masses depend strongly on the functional, and whose real carriers often hop as small polarons, while in our tests the electrons' masses of 12 semiconductors were 8% off HSE06's."}, "notes": ["A carrier's mass is the harmonic mean over directions.", "The distance to the next band is the least at one k-point, among the states within 0.1 eV of the edge.", "Spin–orbit coupling on its heavy atoms can change the masses markedly.", "Values are capped at 50 mₑ. A heavier mass is only rough, and the interpolation's noise can make it far too light.", "The remaining notes are on the crystal's structure and ground state.", "The gap of a halide in r²SCAN is typically 25 to 35% too narrow, by our tests.", "With spin–orbit coupling a gap in r²SCAN is usually too narrow, so it needn't be nearer the real one than the gap without."], "values": {"electron_mass_mₑ": 0.73, "electron_masses_by_direction_mₑ": {"in the ab plane": 0.66, "along c": 0.95}, "electron_density_of_states_mass_mₑ": 0.73, "effective_density_of_conduction_states_at_300_K_per_cm3": 1.6e+19, "conduction_bottom_at": "Γ", "distance_to_the_next_conduction_band_eV": 0.44, "hole_mass_mₑ": 36, "hole_masses_by_direction_mₑ": {"in the ab plane": 25, "along c": "over 50"}, "hole_density_of_states_mass_mₑ": 35, "effective_density_of_valence_states_at_300_K_per_cm3": 5.2e+21, "valence_top_at": "Γ", "distance_to_the_next_valence_band_eV": 0.0}, "structure": {"cell": {"a": 5.932, "c": 10.663}, "sites": [["K", "2b", 0, 0, 0], ["Hg", "2c", "1/3", "2/3", 0.25], ["In", "2d", "2/3", "1/3", 0.25], ["F", "12i", 0.0287, 0.3817, 0.6437]], "relaxed_in": "r²SCAN", "starting_structure": "a calculated one from the Alexandria database"}, "ground_state": {"method": "r²SCAN", "program": "dft", "energy_above_hull_meV_per_atom": 38, "magnetic_order": "none"}, "notes_on_the_results": {"notes": ["Holes, whose edge lies at Γ: 25.4 mₑ in the ab plane and 250 along c, with a harmonic mean of 36.3. Their density-of-states mass, with all bands and valleys, is 35.1 mₑ. Two bands meet at the edge, to within 5 meV."]}, "run_times": {"this_property": ["r²SCAN single point with band energies, 2 runs (18 atoms, 48 k-points): 11 s (bands at 1 k-point) and 22 s (bands at 28 k-points) on 4 vCPUs (Intel Xeon).", "r²SCAN single point with band energies, 4 runs (18 atoms, 48 k-points): from 11 s (bands at 49 k-points) to 49 s (bands at 320 k-points) on 16 vCPUs, summing to 85 s.", "BoltzTraP2, band interpolation and Boltzmann transport (18 atoms, 6 bands, 107 irreducible k-points): 3 s on 4 vCPUs (Intel Xeon).", "Together these used 25 vCPU-minutes."]}}